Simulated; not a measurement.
{"formula": "ScNi4Zn8", "space_group": "I4/mmm", "property": "electric field gradients and quadrupole couplings", "method": {"name": "r²SCAN", "program": "our DFT code", "known_error": "In our tests on 74 crystals, 83 quadrupole couplings of various elements lay typically 10% from the measured ones, and within 25% four times in five, though small ones can be far off."}, "notes": ["The gradients are for atoms at rest. Vzz is the tensor's principal value of largest size. A coupling is the size of eQVzz/h, for the isotope's tabulated quadrupole moment Q (Stone, IAEA, INDC(NDS)-0833, 2021). A site's number counts its element's sites in the structure's order.", "The gradient at Ni is less sure than the known error says. In our repeats of gradients over 0.3 × 10²¹ V/m² that passed our other checks, our DFT code's and VASP's sizes differed by over a quarter at 17 of 48 sites of Ni and 12 of 44 of Ir, against 4% of all others."], "caution": "Some of these results are doubtful; see the notes after them.", "values": {"sites": {"Sc": {"Vzz_1e21_V_per_m2": 2.22, "asymmetry": 0.0, "Vzz_axis": "along c", "isotope": "45Sc", "quadrupole_coupling_size_MHz": 11.8, "highest_NQR_line_MHz": 2.53}, "Ni": {"Vzz_1e21_V_per_m2": -2.6, "asymmetry": 0.16, "isotope": "61Ni", "quadrupole_coupling_size_MHz": 10.2, "highest_NQR_line_MHz": 5.11}, "Zn1": {"Vzz_1e21_V_per_m2": -5.75, "asymmetry": 0.46, "isotope": "67Zn", "quadrupole_coupling_size_MHz": 17.0, "highest_NQR_line_MHz": 4.9}, "Zn2": {"Vzz_1e21_V_per_m2": -6.44, "asymmetry": 0.77, "isotope": "67Zn", "quadrupole_coupling_size_MHz": 19.0, "highest_NQR_line_MHz": 5.22}}}, "structure": {"cell": {"a": 8.35, "c": 4.973}, "sites": [["Sc", "2a", 0, 0, 0], ["Ni", "8f", 0.25, 0.25, 0.25], ["Zn", "8i", 0.3381, 0, 0], ["Zn", "8j", 0.2801, 0.5, 0]], "relaxed_in": "r²SCAN", "starting_structure": "a calculated one from the Alexandria database"}, "ground_state": {"method": "r²SCAN", "program": "our DFT code", "energy_above_hull_meV_per_atom": 0, "magnetic_order": "none"}, "notes_on_the_results": {"notes": ["At Ni, Zn1 and Zn2, a coarser mesh of k-points may change the gradient by up to a quarter, or by 0.04 × 10²¹ V/m² where it is small."]}, "run_times": {"this_property": ["Our DFT code, r²SCAN single point with electric field gradients (13 atoms, 1,215 k-points): 14 s on 16 vCPUs (AMD EPYC).", "Our DFT code, r²SCAN single point with electric field gradients (13 atoms, 500 k-points): 28 s on 4 vCPUs (AMD EPYC).", "Together these used 5.6 vCPU-minutes."]}}